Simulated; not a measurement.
{"formula": "BaMo2(P2O7)2", "space_group": "C2/c", "property": "shifts of the vibrations at Γ with pressure", "method": {"name": "harmonic modes at Γ, from force constants by displacements in r²SCAN+U, in cells with 2% less and more volume, with the shape and atoms relaxed, in the same magnetic order", "program": "The DFT code, with our own scripts for the modes and their slopes", "known_error": "We haven't tested a magnet's slopes against measurement, but in 14 insulators without moments, half of 62 measured slopes, all under 10 cm⁻¹ per GPa, were met within 0.4."}, "notes": ["A Grüneisen parameter is −d ln ν/d ln V, and a slope is that times the frequency over the bulk modulus, both at zero pressure and 0 K.", "Under 50 cm⁻¹ neither a Grüneisen parameter nor a slope counts as a value, since a small error in the forces can change them much.", "In our tests, two codes' Grüneisen parameters differed by up to 0.15 for lines above 170 cm⁻¹, and mostly by up to 0.4 for those from 90 to 150, and none under 90 was compared. For a line near 90 cm⁻¹ that pressure softens fast, they were −5.9 and −4.4.", "Polar modes are taken at their transverse frequencies.", "The magnetic order lowers the symmetry, and so splits some lines. Their means are given.", "The cell's angles change too, so the axes' changes needn't add up to the volume's.", "The remaining notes are on the crystal's structure and ground state.", "The gap in r²SCAN+U may be too narrow, but a U on Mo or W can also open a gap in a crystal that is really a metal.", "r²SCAN+U can choose the wrong magnetic order, or give one to a crystal that really has none."], "caution": "The crystal's structure or ground state is in some doubt; see the notes after the results.", "values": {"highest_mode_slope_cm-1_per_GPa": 3.5, "highest_mode_gruneisen_parameter": 0.17, "least_gruneisen_parameter_of_modes_from_50_cm-1": null, "modes": [{"frequency_cm-1": 30, "symmetry": "Bu", "allowed_in": "infrared", "gruneisen_parameter": null, "slope_cm-1_per_GPa": null, "kinetic_energy_and_motion": "Ba 80%"}, {"frequency_cm-1": 44, "symmetry": "Au", "allowed_in": "infrared", "gruneisen_parameter": null, "slope_cm-1_per_GPa": null, "kinetic_energy_and_motion": "Ba 96%"}, {"frequency_cm-1": 75, "symmetry": "Bu", "allowed_in": "infrared", "gruneisen_parameter": 1.4, "slope_cm-1_per_GPa": 1.8, "kinetic_energy_and_motion": "Ba 77%"}, {"frequency_cm-1": 79, "symmetry": "Au", "allowed_in": "infrared", "gruneisen_parameter": 0.5, "slope_cm-1_per_GPa": 0.6, "kinetic_energy_and_motion": "Ba 52%, O 29%, P 15%"}, {"frequency_cm-1": 83, "symmetry": "Au", "allowed_in": "infrared", "gruneisen_parameter": 1.8, "slope_cm-1_per_GPa": 2.5, "kinetic_energy_and_motion": "Ba 76%"}, {"frequency_cm-1": 95, "symmetry": "Bg", "allowed_in": "Raman", "gruneisen_parameter": 1.7, "slope_cm-1_per_GPa": 2.8, "kinetic_energy_and_motion": "O 71%, P 23%"}, {"frequency_cm-1": 97, "symmetry": "Bu", "allowed_in": "infrared", "gruneisen_parameter": 0.9, "slope_cm-1_per_GPa": 1.6, "kinetic_energy_and_motion": "O 49%, Mo 22%, Ba 19%"}, {"frequency_cm-1": 104, "symmetry": "Ag", "allowed_in": "Raman", "gruneisen_parameter": 2.2, "slope_cm-1_per_GPa": 4.0, "kinetic_energy_and_motion": "O 85%"}, {"frequency_cm-1": 105, "symmetry": "Bg", "allowed_in": "Raman", "gruneisen_parameter": 0.9, "slope_cm-1_per_GPa": 1.6, "kinetic_energy_and_motion": "O 57%, Mo 33%"}, {"frequency_cm-1": 106, "symmetry": "Au", "allowed_in": "infrared", "gruneisen_parameter": 2.0, "slope_cm-1_per_GPa": 3.7, "kinetic_energy_and_motion": "O 65%, Mo 20%"}, {"frequency_cm-1": 111, "symmetry": "Bu", "allowed_in": "infrared", "gruneisen_parameter": 0.9, "slope_cm-1_per_GPa": 1.7, "kinetic_energy_and_motion": "Ba 39%, O 31%, Mo 22%"}, {"frequency_cm-1": 112, "symmetry": "Ag", "allowed_in": "Raman", "gruneisen_parameter": null, "slope_cm-1_per_GPa": null, "kinetic_energy_and_motion": "O 87%"}, {"frequency_cm-1": 126, "symmetry": "Bu", "allowed_in": "infrared", "gruneisen_parameter": 1.5, "slope_cm-1_per_GPa": 3.3, "kinetic_energy_and_motion": "O 55%, Ba 19%, Mo 19%"}, {"frequency_cm-1": 131, "symmetry": "Au", "allowed_in": "infrared", "gruneisen_parameter": 1.5, "slope_cm-1_per_GPa": 3.4, "kinetic_energy_and_motion": "Ba 38%, O 36%"}, {"frequency_cm-1": 134, "symmetry": "Ag", "allowed_in": "Raman", "gruneisen_parameter": 0.8, "slope_cm-1_per_GPa": 1.9, "kinetic_energy_and_motion": "O 45%, Mo 31%, P 24%"}, {"frequency_cm-1": 138, "symmetry": "Bg", "allowed_in": "Raman", "gruneisen_parameter": 0.9, "slope_cm-1_per_GPa": 2.2, "kinetic_energy_and_motion": "O 76%"}, {"frequency_cm-1": 140, "symmetry": "Bu", "allowed_in": "infrared", "gruneisen_parameter": 1.2, "slope_cm-1_per_GPa": 2.8, "kinetic_energy_and_motion": "O 59%, Mo 22%"}, {"frequency_cm-1": 144, "symmetry": "Bg", "allowed_in": "Raman", "gruneisen_parameter": 1.3, "slope_cm-1_per_GPa": 3.3, "kinetic_energy_and_motion": "O 75%"}, {"frequency_cm-1": 149, "symmetry": "Ag", "allowed_in": "Raman", "gruneisen_parameter": 1.9, "slope_cm-1_per_GPa": 5.0, "kinetic_energy_and_motion": "O 75%, P 15%"}, {"frequency_cm-1": 153, "symmetry": "Bu", "allowed_in": "infrared", "gruneisen_parameter": 0.5, "slope_cm-1_per_GPa": 1.2, "kinetic_energy_and_motion": "O 69%, P 23%"}, {"frequency_cm-1": 154, "symmetry": "Bg", "allowed_in": "Raman", "gruneisen_parameter": 0.2, "slope_cm-1_per_GPa": 0.4, "kinetic_energy_and_motion": "O 55%, P 26%, Mo 19%; shifts P₂O₇ groups"}, {"frequency_cm-1": 155, "symmetry": "Au", "allowed_in": "infrared", "gruneisen_parameter": 0.8, "slope_cm-1_per_GPa": 2.0, "kinetic_energy_and_motion": "O 66%, Mo 28%"}, {"frequency_cm-1": 156, "symmetry": "Au", "allowed_in": "infrared", "gruneisen_parameter": 0.7, "slope_cm-1_per_GPa": 1.9, "kinetic_energy_and_motion": "O 63%, Mo 17%, P 15%; turns P₂O₇ groups"}, {"frequency_cm-1": 159, "symmetry": "Ag", "allowed_in": "Raman", "gruneisen_parameter": 0.3, "slope_cm-1_per_GPa": 0.8, "kinetic_energy_and_motion": "O 82%, P 17%"}, {"frequency_cm-1": 166, "symmetry": "Bg", "allowed_in": "Raman", "gruneisen_parameter": 0.6, "slope_cm-1_per_GPa": 1.7, "kinetic_energy_and_motion": "O 65%, Mo 18%, P 17%"}, {"frequency_cm-1": 176, "symmetry": "Au", "allowed_in": "infrared", "gruneisen_parameter": -0.12, "slope_cm-1_per_GPa": -0.4, "kinetic_energy_and_motion": "O 76%"}, {"frequency_cm-1": 176, "symmetry": "Bu", "allowed_in": "infrared", "gruneisen_parameter": 0.19, "slope_cm-1_per_GPa": 0.6, "kinetic_energy_and_motion": "O 73%"}, {"frequency_cm-1": 187, "symmetry": "Ag", "allowed_in": "Raman", "gruneisen_parameter": 0.83, "slope_cm-1_per_GPa": 2.7, "kinetic_energy_and_motion": "O 76%, P 23%"}, {"frequency_cm-1": 195, "symmetry": "Bu", "allowed_in": "infrared", "gruneisen_parameter": 0.1, "slope_cm-1_per_GPa": 0.3, "kinetic_energy_and_motion": "Mo 49%, O 46%"}, {"frequency_cm-1": 195, "symmetry": "Bg", "allowed_in": "Raman", "gruneisen_parameter": 0.1, "slope_cm-1_per_GPa": 0.3, "kinetic_energy_and_motion": "O 79%, P 16%; bends P₂O₇ groups"}, {"frequency_cm-1": 199, "symmetry": "Ag", "allowed_in": "Raman", "gruneisen_parameter": 0.91, "slope_cm-1_per_GPa": 3.1, "kinetic_energy_and_motion": "O 62%, Mo 26%"}, {"frequency_cm-1": 199, "symmetry": "Au", "allowed_in": "infrared", "gruneisen_parameter": 0.68, "slope_cm-1_per_GPa": 2.3, "kinetic_energy_and_motion": "O 60%, Mo 31%"}, {"frequency_cm-1": 205, "symmetry": "Bg", "allowed_in": "Raman", "gruneisen_parameter": 1.09, "slope_cm-1_per_GPa": 3.8, "kinetic_energy_and_motion": "O 87%"}, {"frequency_cm-1": 205, "symmetry": "Au", "allowed_in": "infrared", "gruneisen_parameter": 0.04, "slope_cm-1_per_GPa": 0.1, "kinetic_energy_and_motion": "O 46%, Mo 35%, P 19%"}, {"frequency_cm-1": 214, "symmetry": "Bu", "allowed_in": "infrared", "gruneisen_parameter": 0.83, "slope_cm-1_per_GPa": 3.0, "kinetic_energy_and_motion": "Mo 53%, O 41%"}, {"frequency_cm-1": 217, "symmetry": "Au", "allowed_in": "infrared", "gruneisen_parameter": 0.37, "slope_cm-1_per_GPa": 1.4, "kinetic_energy_and_motion": "Mo 46%, O 43%"}, {"frequency_cm-1": 219, "symmetry": "Bu", "allowed_in": "infrared", "gruneisen_parameter": -0.04, "slope_cm-1_per_GPa": -0.1, "kinetic_energy_and_motion": "O 70%, Mo 20%"}, {"frequency_cm-1": 238, "symmetry": "Au", "allowed_in": "infrared", "gruneisen_parameter": 0.83, "slope_cm-1_per_GPa": 3.4, "kinetic_energy_and_motion": "O 66%, Mo 26%; bends P₂O₇ groups"}, {"frequency_cm-1": 258, "symmetry": "Bu", "allowed_in": "infrared", "gruneisen_parameter": 0.66, "slope_cm-1_per_GPa": 2.9, "kinetic_energy_and_motion": "Mo 59%, O 35%"}, {"frequency_cm-1": 269, "symmetry": "Ag", "allowed_in": "Raman", "gruneisen_parameter": 0.86, "slope_cm-1_per_GPa": 3.9, "kinetic_energy_and_motion": "O 87%; bends P₂O₇ groups"}, {"frequency_cm-1": 272, "symmetry": "Bu", "allowed_in": "infrared", "gruneisen_parameter": 0.87, "slope_cm-1_per_GPa": 4.0, "kinetic_energy_and_motion": "O 72%, Mo 20%"}, {"frequency_cm-1": 273, "symmetry": "Au", "allowed_in": "infrared", "gruneisen_parameter": 0.57, "slope_cm-1_per_GPa": 2.6, "kinetic_energy_and_motion": "O 72%, Mo 21%"}, {"frequency_cm-1": 284, "symmetry": "Bg", "allowed_in": "Raman", "gruneisen_parameter": 1.03, "slope_cm-1_per_GPa": 5.0, "kinetic_energy_and_motion": "O 65%, Mo 21%"}, {"frequency_cm-1": 285, "symmetry": "Ag", "allowed_in": "Raman", "gruneisen_parameter": 0.41, "slope_cm-1_per_GPa": 2.0, "kinetic_energy_and_motion": "O 78%, P 21%"}, {"frequency_cm-1": 300, "symmetry": "Bg", "allowed_in": "Raman", "gruneisen_parameter": 0.43, "slope_cm-1_per_GPa": 2.2, "kinetic_energy_and_motion": "O 61%, Mo 26%"}, {"frequency_cm-1": 304, "symmetry": "Bg", "allowed_in": "Raman", "gruneisen_parameter": 1.25, "slope_cm-1_per_GPa": 6.5, "kinetic_energy_and_motion": "O 77%"}, {"frequency_cm-1": 313, "symmetry": "Bu", "allowed_in": "infrared", "gruneisen_parameter": 0.61, "slope_cm-1_per_GPa": 3.2, "kinetic_energy_and_motion": "O 61%, Mo 30%"}, {"frequency_cm-1": 314, "symmetry": "Ag", "allowed_in": "Raman", "gruneisen_parameter": 1.29, "slope_cm-1_per_GPa": 6.9, "kinetic_energy_and_motion": "O 68%, Mo 19%"}, {"frequency_cm-1": 315, "symmetry": "Au", "allowed_in": "infrared", "gruneisen_parameter": 1.17, "slope_cm-1_per_GPa": 6.3, "kinetic_energy_and_motion": "O 56%, Mo 28%, P 16%"}, {"frequency_cm-1": 319, "symmetry": "Bu", "allowed_in": "infrared", "gruneisen_parameter": 0.98, "slope_cm-1_per_GPa": 5.3, "kinetic_energy_and_motion": "O 52%, Mo 34%"}, {"frequency_cm-1": 330, "symmetry": "Au", "allowed_in": "infrared", "gruneisen_parameter": 0.65, "slope_cm-1_per_GPa": 3.6, "kinetic_energy_and_motion": "O 61%, Mo 25%"}, {"frequency_cm-1": 346, "symmetry": "Bu", "allowed_in": "infrared", "gruneisen_parameter": 0.66, "slope_cm-1_per_GPa": 3.9, "kinetic_energy_and_motion": "O 81%; bends P₂O₇ groups"}, {"frequency_cm-1": 347, "symmetry": "Ag", "allowed_in": "Raman", "gruneisen_parameter": 0.7, "slope_cm-1_per_GPa": 4.1, "kinetic_energy_and_motion": "O 93%; bends P₂O₇ groups"}, {"frequency_cm-1": 352, "symmetry": "Bg", "allowed_in": "Raman", "gruneisen_parameter": 0.56, "slope_cm-1_per_GPa": 3.4, "kinetic_energy_and_motion": "O 82%; bends P₂O₇ groups"}, {"frequency_cm-1": 354, "symmetry": "Au", "allowed_in": "infrared", "gruneisen_parameter": 0.62, "slope_cm-1_per_GPa": 3.8, "kinetic_energy_and_motion": "O 86%; bends P₂O₇ groups"}, {"frequency_cm-1": 365, "symmetry": "Bu", "allowed_in": "infrared", "gruneisen_parameter": 0.6, "slope_cm-1_per_GPa": 3.7, "kinetic_energy_and_motion": "O 78%; bends P₂O₇ groups"}, {"frequency_cm-1": 370, "symmetry": "Au", "allowed_in": "infrared", "gruneisen_parameter": 0.65, "slope_cm-1_per_GPa": 4.1, "kinetic_energy_and_motion": "O 75%; bends P₂O₇ groups"}, {"frequency_cm-1": 370, "symmetry": "Bg", "allowed_in": "Raman", "gruneisen_parameter": 0.7, "slope_cm-1_per_GPa": 4.4, "kinetic_energy_and_motion": "O 79%; bends P₂O₇ groups"}, {"frequency_cm-1": 379, "symmetry": "Ag", "allowed_in": "Raman", "gruneisen_parameter": 0.55, "slope_cm-1_per_GPa": 3.5, "kinetic_energy_and_motion": "O 81%, P 19%; bends P₂O₇ groups"}, {"frequency_cm-1": 398, "symmetry": "Bg", "allowed_in": "Raman", "gruneisen_parameter": 0.44, "slope_cm-1_per_GPa": 3.0, "kinetic_energy_and_motion": "O 92%; bends P₂O₇ groups"}, {"frequency_cm-1": 406, "symmetry": "Au", "allowed_in": "infrared", "gruneisen_parameter": 0.56, "slope_cm-1_per_GPa": 3.9, "kinetic_energy_and_motion": "O 88%; bends P₂O₇ groups"}, {"frequency_cm-1": 408, "symmetry": "Ag", "allowed_in": "Raman", "gruneisen_parameter": 0.66, "slope_cm-1_per_GPa": 4.6, "kinetic_energy_and_motion": "O 93%; bends P₂O₇ groups"}, {"frequency_cm-1": 410, "symmetry": "Bu", "allowed_in": "infrared", "gruneisen_parameter": 0.46, "slope_cm-1_per_GPa": 3.2, "kinetic_energy_and_motion": "O 90%; bends P₂O₇ groups"}, {"frequency_cm-1": 426, "symmetry": "Bg", "allowed_in": "Raman", "gruneisen_parameter": 0.27, "slope_cm-1_per_GPa": 2.0, "kinetic_energy_and_motion": "O 96%; bends P₂O₇ groups"}, {"frequency_cm-1": 431, "symmetry": "Ag", "allowed_in": "Raman", "gruneisen_parameter": 0.3, "slope_cm-1_per_GPa": 2.2, "kinetic_energy_and_motion": "O 96%; bends P₂O₇ groups"}, {"frequency_cm-1": 431, "symmetry": "Au", "allowed_in": "infrared", "gruneisen_parameter": 0.36, "slope_cm-1_per_GPa": 2.6, "kinetic_energy_and_motion": "O 92%; bends P₂O₇ groups"}, {"frequency_cm-1": 433, "symmetry": "Bu", "allowed_in": "infrared", "gruneisen_parameter": 0.46, "slope_cm-1_per_GPa": 3.4, "kinetic_energy_and_motion": "O 85%; bends P₂O₇ groups"}, {"frequency_cm-1": 492, "symmetry": "Bg", "allowed_in": "Raman", "gruneisen_parameter": 0.23, "slope_cm-1_per_GPa": 1.9, "kinetic_energy_and_motion": "O 70%, P 28%; bends P₂O₇ groups"}, {"frequency_cm-1": 494, "symmetry": "Bu", "allowed_in": "infrared", "gruneisen_parameter": 0.52, "slope_cm-1_per_GPa": 4.4, "kinetic_energy_and_motion": "O 81%; bends P₂O₇ groups"}, {"frequency_cm-1": 502, "symmetry": "Ag", "allowed_in": "Raman", "gruneisen_parameter": 0.53, "slope_cm-1_per_GPa": 4.6, "kinetic_energy_and_motion": "O 79%, P 20%; bends P₂O₇ groups"}, {"frequency_cm-1": 502, "symmetry": "Bg", "allowed_in": "Raman", "gruneisen_parameter": 0.46, "slope_cm-1_per_GPa": 3.9, "kinetic_energy_and_motion": "O 83%; bends P₂O₇ groups"}, {"frequency_cm-1": 505, "symmetry": "Bu", "allowed_in": "infrared", "gruneisen_parameter": 0.29, "slope_cm-1_per_GPa": 2.5, "kinetic_energy_and_motion": "O 68%, P 29%; bends P₂O₇ groups"}, {"frequency_cm-1": 509, "symmetry": "Au", "allowed_in": "infrared", "gruneisen_parameter": 0.58, "slope_cm-1_per_GPa": 5.0, "kinetic_energy_and_motion": "O 79%, P 18%; bends P₂O₇ groups"}, {"frequency_cm-1": 510, "symmetry": "Ag", "allowed_in": "Raman", "gruneisen_parameter": 0.25, "slope_cm-1_per_GPa": 2.1, "kinetic_energy_and_motion": "O 74%, P 26%; bends P₂O₇ groups"}, {"frequency_cm-1": 519, "symmetry": "Au", "allowed_in": "infrared", "gruneisen_parameter": 0.39, "slope_cm-1_per_GPa": 3.5, "kinetic_energy_and_motion": "O 68%, P 27%; bends P₂O₇ groups"}, {"frequency_cm-1": 532, "symmetry": "Ag", "allowed_in": "Raman", "gruneisen_parameter": 0.29, "slope_cm-1_per_GPa": 2.6, "kinetic_energy_and_motion": "O 73%, P 26%; bends P₂O₇ groups"}, {"frequency_cm-1": 533, "symmetry": "Bu", "allowed_in": "infrared", "gruneisen_parameter": 0.3, "slope_cm-1_per_GPa": 2.7, "kinetic_energy_and_motion": "O 66%, P 30%; bends P₂O₇ groups"}, {"frequency_cm-1": 542, "symmetry": "Au", "allowed_in": "infrared", "gruneisen_parameter": 0.35, "slope_cm-1_per_GPa": 3.2, "kinetic_energy_and_motion": "O 75%, P 23%; bends P₂O₇ groups"}, {"frequency_cm-1": 546, "symmetry": "Bg", "allowed_in": "Raman", "gruneisen_parameter": 0.33, "slope_cm-1_per_GPa": 3.1, "kinetic_energy_and_motion": "O 71%, P 27%; bends P₂O₇ groups"}, {"frequency_cm-1": 568, "symmetry": "Bu", "allowed_in": "infrared", "gruneisen_parameter": -0.01, "slope_cm-1_per_GPa": -0.1, "kinetic_energy_and_motion": "O 74%, P 24%; bends P₂O₇ groups"}, {"frequency_cm-1": 571, "symmetry": "Bg", "allowed_in": "Raman", "gruneisen_parameter": 0.0, "slope_cm-1_per_GPa": 0.0, "kinetic_energy_and_motion": "O 73%, P 26%; bends P₂O₇ groups"}, {"frequency_cm-1": 575, "symmetry": "Ag", "allowed_in": "Raman", "gruneisen_parameter": 0.16, "slope_cm-1_per_GPa": 1.6, "kinetic_energy_and_motion": "O 70%, P 30%; bends P₂O₇ groups"}, {"frequency_cm-1": 580, "symmetry": "Au", "allowed_in": "infrared", "gruneisen_parameter": 0.0, "slope_cm-1_per_GPa": 0.0, "kinetic_energy_and_motion": "O 77%, P 22%; bends P₂O₇ groups"}, {"frequency_cm-1": 590, "symmetry": "Bu", "allowed_in": "infrared", "gruneisen_parameter": 0.38, "slope_cm-1_per_GPa": 3.8, "kinetic_energy_and_motion": "O 71%, P 25%; bends P₂O₇ groups"}, {"frequency_cm-1": 592, "symmetry": "Bg", "allowed_in": "Raman", "gruneisen_parameter": 0.38, "slope_cm-1_per_GPa": 3.9, "kinetic_energy_and_motion": "O 70%, P 28%; bends P₂O₇ groups"}, {"frequency_cm-1": 593, "symmetry": "Au", "allowed_in": "infrared", "gruneisen_parameter": 0.42, "slope_cm-1_per_GPa": 4.3, "kinetic_energy_and_motion": "O 68%, P 28%; bends P₂O₇ groups"}, {"frequency_cm-1": 603, "symmetry": "Ag", "allowed_in": "Raman", "gruneisen_parameter": 0.29, "slope_cm-1_per_GPa": 3.0, "kinetic_energy_and_motion": "O 76%, P 23%; bends P₂O₇ groups"}, {"frequency_cm-1": 609, "symmetry": "Bg", "allowed_in": "Raman", "gruneisen_parameter": 0.39, "slope_cm-1_per_GPa": 4.0, "kinetic_energy_and_motion": "O 68%, P 31%; bends P₂O₇ groups"}, {"frequency_cm-1": 617, "symmetry": "Bu", "allowed_in": "infrared", "gruneisen_parameter": 0.37, "slope_cm-1_per_GPa": 3.8, "kinetic_energy_and_motion": "O 65%, P 31%; bends P₂O₇ groups"}, {"frequency_cm-1": 621, "symmetry": "Ag", "allowed_in": "Raman", "gruneisen_parameter": 0.51, "slope_cm-1_per_GPa": 5.4, "kinetic_energy_and_motion": "O 74%, P 24%; bends P₂O₇ groups"}, {"frequency_cm-1": 621, "symmetry": "Au", "allowed_in": "infrared", "gruneisen_parameter": 0.49, "slope_cm-1_per_GPa": 5.2, "kinetic_energy_and_motion": "O 69%, P 28%; bends P₂O₇ groups"}, {"frequency_cm-1": 738, "symmetry": "Au", "allowed_in": "infrared", "gruneisen_parameter": 0.29, "slope_cm-1_per_GPa": 3.7, "kinetic_energy_and_motion": "P 52%, O 47%; stretches P–O symmetrically"}, {"frequency_cm-1": 742, "symmetry": "Ag", "allowed_in": "Raman", "gruneisen_parameter": 0.28, "slope_cm-1_per_GPa": 3.5, "kinetic_energy_and_motion": "P 53%, O 47%; stretches P–O symmetrically"}, {"frequency_cm-1": 748, "symmetry": "Bu", "allowed_in": "infrared", "gruneisen_parameter": 0.33, "slope_cm-1_per_GPa": 4.2, "kinetic_energy_and_motion": "P 51%, O 49%; stretches P–O symmetrically"}, {"frequency_cm-1": 759, "symmetry": "Bg", "allowed_in": "Raman", "gruneisen_parameter": 0.31, "slope_cm-1_per_GPa": 4.0, "kinetic_energy_and_motion": "O 52%, P 47%; stretches P–O symmetrically"}, {"frequency_cm-1": 931, "symmetry": "Bu", "allowed_in": "infrared", "gruneisen_parameter": 0.43, "slope_cm-1_per_GPa": 6.8, "kinetic_energy_and_motion": "O 78%, P 22%; stretches P–O"}, {"frequency_cm-1": 934, "symmetry": "Au", "allowed_in": "infrared", "gruneisen_parameter": 0.44, "slope_cm-1_per_GPa": 7.0, "kinetic_energy_and_motion": "O 77%, P 23%; stretches P–O"}, {"frequency_cm-1": 939, "symmetry": "Ag", "allowed_in": "Raman", "gruneisen_parameter": 0.45, "slope_cm-1_per_GPa": 7.3, "kinetic_energy_and_motion": "O 79%, P 21%; stretches P–O antisymmetrically"}, {"frequency_cm-1": 940, "symmetry": "Bg", "allowed_in": "Raman", "gruneisen_parameter": 0.43, "slope_cm-1_per_GPa": 7.0, "kinetic_energy_and_motion": "O 78%, P 22%; stretches P–O"}, {"frequency_cm-1": 1015, "symmetry": "Bg", "allowed_in": "Raman", "gruneisen_parameter": 0.2, "slope_cm-1_per_GPa": 3.4, "kinetic_energy_and_motion": "O 89%; stretches P–O"}, {"frequency_cm-1": 1015, "symmetry": "Bu", "allowed_in": "infrared", "gruneisen_parameter": 0.21, "slope_cm-1_per_GPa": 3.7, "kinetic_energy_and_motion": "O 83%, P 16%; stretches P–O"}, {"frequency_cm-1": 1017, "symmetry": "Ag", "allowed_in": "Raman", "gruneisen_parameter": 0.19, "slope_cm-1_per_GPa": 3.2, "kinetic_energy_and_motion": "O 88%; stretches P–O"}, {"frequency_cm-1": 1020, "symmetry": "Au", "allowed_in": "infrared", "gruneisen_parameter": 0.2, "slope_cm-1_per_GPa": 3.5, "kinetic_energy_and_motion": "O 91%; stretches P–O"}, {"frequency_cm-1": 1047, "symmetry": "Bu", "allowed_in": "infrared", "gruneisen_parameter": 0.22, "slope_cm-1_per_GPa": 3.9, "kinetic_energy_and_motion": "O 78%, P 22%; stretches P–O"}, {"frequency_cm-1": 1058, "symmetry": "Au", "allowed_in": "infrared", "gruneisen_parameter": 0.24, "slope_cm-1_per_GPa": 4.3, "kinetic_energy_and_motion": "O 81%, P 18%; stretches P–O"}, {"frequency_cm-1": 1059, "symmetry": "Ag", "allowed_in": "Raman", "gruneisen_parameter": 0.23, "slope_cm-1_per_GPa": 4.2, "kinetic_energy_and_motion": "O 79%, P 21%; stretches P–O"}, {"frequency_cm-1": 1061, "symmetry": "Bg", "allowed_in": "Raman", "gruneisen_parameter": 0.16, "slope_cm-1_per_GPa": 2.9, "kinetic_energy_and_motion": "O 77%, P 23%; stretches P–O"}, {"frequency_cm-1": 1066, "symmetry": "Bu", "allowed_in": "infrared", "gruneisen_parameter": 0.15, "slope_cm-1_per_GPa": 2.7, "kinetic_energy_and_motion": "O 70%, P 30%; stretches P–O"}, {"frequency_cm-1": 1074, "symmetry": "Au", "allowed_in": "infrared", "gruneisen_parameter": 0.2, "slope_cm-1_per_GPa": 3.6, "kinetic_energy_and_motion": "O 65%, P 35%; stretches P–O antisymmetrically"}, {"frequency_cm-1": 1090, "symmetry": "Bg", "allowed_in": "Raman", "gruneisen_parameter": 0.17, "slope_cm-1_per_GPa": 3.1, "kinetic_energy_and_motion": "O 68%, P 32%; stretches P–O antisymmetrically"}, {"frequency_cm-1": 1091, "symmetry": "Ag", "allowed_in": "Raman", "gruneisen_parameter": 0.14, "slope_cm-1_per_GPa": 2.7, "kinetic_energy_and_motion": "O 68%, P 32%; stretches P–O"}, {"frequency_cm-1": 1099, "symmetry": "Bu", "allowed_in": "infrared", "gruneisen_parameter": 0.28, "slope_cm-1_per_GPa": 5.3, "kinetic_energy_and_motion": "O 59%, P 41%; stretches P–O antisymmetrically"}, {"frequency_cm-1": 1109, "symmetry": "Bg", "allowed_in": "Raman", "gruneisen_parameter": 0.24, "slope_cm-1_per_GPa": 4.5, "kinetic_energy_and_motion": "O 62%, P 38%; stretches P–O antisymmetrically"}, {"frequency_cm-1": 1111, "symmetry": "Au", "allowed_in": "infrared", "gruneisen_parameter": 0.2, "slope_cm-1_per_GPa": 3.8, "kinetic_energy_and_motion": "O 58%, P 42%; stretches P–O antisymmetrically"}, {"frequency_cm-1": 1123, "symmetry": "Bu", "allowed_in": "infrared", "gruneisen_parameter": 0.14, "slope_cm-1_per_GPa": 2.8, "kinetic_energy_and_motion": "O 62%, P 37%; stretches P–O antisymmetrically"}, {"frequency_cm-1": 1132, "symmetry": "Ag", "allowed_in": "Raman", "gruneisen_parameter": 0.35, "slope_cm-1_per_GPa": 6.7, "kinetic_energy_and_motion": "O 60%, P 40%; stretches P–O antisymmetrically"}, {"frequency_cm-1": 1136, "symmetry": "Bu", "allowed_in": "infrared", "gruneisen_parameter": 0.12, "slope_cm-1_per_GPa": 2.3, "kinetic_energy_and_motion": "O 61%, P 39%; stretches P–O antisymmetrically"}, {"frequency_cm-1": 1138, "symmetry": "Au", "allowed_in": "infrared", "gruneisen_parameter": 0.19, "slope_cm-1_per_GPa": 3.8, "kinetic_energy_and_motion": "O 61%, P 39%; stretches P–O antisymmetrically"}, {"frequency_cm-1": 1143, "symmetry": "Bg", "allowed_in": "Raman", "gruneisen_parameter": 0.15, "slope_cm-1_per_GPa": 2.9, "kinetic_energy_and_motion": "O 61%, P 39%; stretches P–O antisymmetrically"}, {"frequency_cm-1": 1147, "symmetry": "Ag", "allowed_in": "Raman", "gruneisen_parameter": 0.14, "slope_cm-1_per_GPa": 2.7, "kinetic_energy_and_motion": "O 64%, P 36%; stretches P–O antisymmetrically"}, {"frequency_cm-1": 1209, "symmetry": "Ag", "allowed_in": "Raman", "gruneisen_parameter": 0.07, "slope_cm-1_per_GPa": 1.5, "kinetic_energy_and_motion": "O 61%, P 39%; stretches P–O antisymmetrically"}, {"frequency_cm-1": 1218, "symmetry": "Au", "allowed_in": "infrared", "gruneisen_parameter": 0.09, "slope_cm-1_per_GPa": 1.8, "kinetic_energy_and_motion": "O 61%, P 39%; stretches P–O antisymmetrically"}, {"frequency_cm-1": 1236, "symmetry": "Bg", "allowed_in": "Raman", "gruneisen_parameter": 0.17, "slope_cm-1_per_GPa": 3.5, "kinetic_energy_and_motion": "O 62%, P 38%; stretches P–O antisymmetrically"}], "bulk_modulus_GPa": 59, "percent_change_of_axes_for_1_percent_of_volume": {"a": 0.17, "b": 0.41, "c": 0.46}}, "structure": {"cell": {"a": 10.884, "b": 10.68, "c": 9.871, "beta": 103.68}, "sites": [["Ba", "4c", 0.25, 0.25, 0], ["Mo", "4a", 0, 0, 0], ["Mo", "4e", 0, 0.4507, 0.25], ["P", "8f", 0.055, 0.3086, 0.5588], ["P", "8f", 0.2239, 0.0454, 0.301], ["O", "8f", 0.0154, 0.1783, 0.5937], ["O", "8f", 0.0379, 0.402, 0.9018], ["O", "8f", 0.0632, 0.3193, 0.4093], ["O", "8f", 0.1342, 0.0859, 0.1659], ["O", "8f", 0.1622, 0.0131, 0.4182], ["O", "8f", 0.1851, 0.4405, 0.2125], ["O", "8f", 0.1917, 0.3291, 0.6609]], "relaxed_in": "r²SCAN+U (U = 2.7 eV on Mo)", "starting_structure": "a measured one from the Crystallography Open Database"}, "ground_state": {"method": "r²SCAN+U", "program": "dft", "energy_above_hull_meV_per_atom": 0, "magnetic_order": "ferrimagnetic", "kind_of_order_is_decided_in_this_method": false}, "notes_on_the_results": {"notes": ["The line at 112 cm⁻¹ moves too unevenly on the two sides to have a single slope. Squeezing and stretching give Grüneisen parameters of 4.78 and 2.06. Any other figure for such a line is the mean of the two sides', and counts as no value.", "A separate calculation of its harmonic spectrum, by frozen waves, found no imaginary mode at its own wavevectors.", "The remaining notes are on the crystal's structure and ground state.", "The magnetic order is undecided, since the lowest states are too close to rank with confidence.", "The gap depends on the order: in r²SCAN+U and on the same k-points, another state, with opposed spins and no net moment, has a gap that is 0.08 eV wider."]}, "run_times": {"this_property": ["r²SCAN+U relaxation in a fixed cell, 9 runs (42 atoms, 75 k-points, spin-polarised): from 1.7 min (3 steps) to 3.6 min (7 steps) on 16 vCPUs (AMD EPYC), summing to 23 min.", "r²SCAN+U finite-difference Γ-point phonons with their ground state, 3 runs (42 atoms, 18 k-points, spin-polarised): 20 to 21 min each on 16 vCPUs (AMD EPYC), summing to 61 min.", "Together these used 23 vCPU-hours."]}}